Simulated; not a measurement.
{"material": "Ti₃Pt on ZnTe(001)", "family": "metallic compounds on III–V and II–VI semiconductors", "design": {"semiconductor": "ZnTe", "face": "(001)", "contact": "Ti3Pt"}, "name": "Ti₃Pt on ZnTe(001)", "semiconductor": "ZnTe", "semiconductor_face": "(001)", "contact": "Ti3Pt", "contact_structure": "relaxed from COD 1523943", "contact_space_group": "Pm-3n", "spin": "none, so any magnetic order is left out", "terminating_element": null, "segregated_element": null, "method": "Periodic cells of alternating semiconductor and contact, each with two interfaces and its own orientation of the contact, which takes the strain. The learned potential PET-MAD chose each cell's endings and arrangement. Our DFT code then relaxed all but the semiconductor's middle in r²SCAN (PAW, 480 eV). A barrier joins r²SCAN's Fermi level to the bulk's HSE06 band edges through the electrostatic potential in that middle, with spin–orbit coupling in the valence edge. It and the interface energy are means of the cell's two interfaces. The interface energy is against the bulk semiconductor and the strained contact, whose strain energy is the learned potential's, at the chemical potentials given, which are in the middle of any range that is left free, and against the pure element for any added atoms. That with no reservoir has each cell at the potentials that favour it least, of those that the two crystals allow. A relaxation has settled once its forces are under 0.12 eV/Å and the next step promises under 0.03 eV, or once they are under 0.35 eV/Å and two steps have gained under 0.03 eV.", "check_against_measurements": {"summary": "This method failed its comparison with measurements on such contacts. Against 47 published barriers of cleanly laid contacts on III–V crystals, nearly all pure metals and two on an antimony-covered face, it was 0.30 eV off (root mean square), and 0.19 eV too low on average. The difference between two contacts on one crystal was 0.22 eV off, which is worse than the 0.17 eV of predicting none, though the difference between two semiconductors under one metal did beat that. These compounds, the ordered alloys and interface energies are unchecked. So these values are this method's, and aren't known to be a real contact's.", "properties": {}}, "notes": ["with one cell, the barrier is that of the arrangement found, and another search could give a different one", "every interface is clean and at 0 K; the search lets the outer 3 to 4 Å of each crystal mix, which for a reactive metal can take up most or all of the contact, as that may be only 11 Å thick", "the search is short and can miss the lowest arrangement, and the barriers have no image lowering or band bending", "the k-mesh is shifted to leave out the zone's centre, so states at a band's very edge aren't sampled; a negative barrier means that the Fermi level lies in the band, and its size is rough", "VASP supplied the band edges' small steps from the k-mesh to the true extrema, and the spin–orbit shift", "the comparison with measurements above has no II–VI crystal; in a separate one, electron barriers on ZnS, ZnTe and CdTe were nearly 0.4 eV too low"], "caution": "Some of these results are doubtful; see the notes after them.", "electron_barrier_eV": 1.26, "hole_barrier_eV": 0.7, "hse06_band_gap_eV": 1.96, "interface_energy_J_per_m2": 0.45, "interface_energy_with_no_reservoir_J_per_m2": 1.38, "values_are": "means over the cells", "cells_without_a_result": 0, "barrier_standard_error_eV": 0.14, "barrier_standard_error_is": "from the 0.14 eV by which such a contact's cells usually scatter", "chemical_potentials_against_the_elements_eV": {"Zn": -0.57, "Te": -0.57, "Ti": -0.47, "Pt": -1.4}, "cells": [{"contact_face": "(110)", "contact_strains_percent": [5.4, -0.6], "area_angstrom2": 112.2, "formula": "Pt18Te55Ti71Zn46", "electron_barrier_eV": 1.26, "hole_barrier_eV": 0.7, "interface_energy_J_per_m2": 0.45, "rough_electron_barriers_at_the_semiconductors_upper_and_lower_faces_from_the_field_in_its_middle_eV": [1.13, 1.39], "k_mesh": [4, 2, 1], "largest_force_eV_per_angstrom": 0.091, "relaxation_settled": true, "thickest_mixed_layer_angstrom": 0.4, "contact_atoms": 89, "contact_atoms_over_3.6_angstrom_from_the_semiconductors": 53, "structure_from_the_learned_potential": {"lattice_angstrom": [[8.647, 0.0, 0.0], [0.0, 12.971, 0.0], [1.078, 2.191, 38.874]], "species": ["Pt", "Pt", "Pt", "Pt", "Pt", "Pt", "Ti", "Ti", "Ti", "Ti", "Ti", "Ti", "Ti", "Ti", "Ti", "Ti", "Ti", "Ti", "Te", "Ti", "Ti", "Ti", "Ti", "Ti", "Te", "Te", "Te", "Te", "Te", "Te", "Zn", "Zn", "Zn", "Zn", "Zn", "Zn", "Te", "Te", "Te", "Te", "Te", "Te", "Zn", "Zn", "Zn", "Zn", "Zn", "Zn", "Te", "Te", "Te", "Te", "Te", "Te", "Zn", "Zn", "Zn", "Zn", "Zn", "Zn", "Te", "Te", "Te", "Te", "Te", "Te", "Zn", "Zn", "Zn", "Zn", "Zn", "Zn", "Te", "Te", "Te", "Te", "Te", "Te", "Zn", "Zn", "Zn", "Zn", "Zn", "Zn", "Te", "Te", "Te", "Te", "Te", "Te", "Zn", "Zn", "Zn", "Zn", "Zn", "Zn", "Te", "Te", "Te", "Te", "Te", "Te", "Zn", "Zn", "Zn", "Zn", "Zn", "Zn", "Te", "Te", "Te", "Te", "Te", "Te", "Zn", "Zn", "Zn", "Zn", "Te", "Te", "Te", "Te", "Te", "Te", "Ti", "Ti", "Ti", "Ti", "Ti", "Ti", "Ti", "Ti", "Ti", "Ti", "Ti", "Ti", "Ti", "Ti", "Ti", "Ti", "Ti", "Ti", "Pt", "Pt", "Pt", "Pt", "Pt", "Pt", "Ti", "Ti", "Ti", "Ti", "Ti", "Ti", "Ti", "Ti", "Ti", "Ti", "Ti", "Ti", "Ti", "Ti", "Ti", "Ti", "Ti", "Ti", "Pt", "Pt", "Pt", "Pt", "Pt", "Pt", "Ti", "Ti", "Ti", "Ti", "Ti", "Ti", "Ti", "Ti", "Ti", "Ti", "Ti", "Ti", "Ti", "Ti", "Ti", "Ti", "Ti", "Ti"], "cartesian_positions_angstrom": [[6.842, 10.891, -17.138], [3.866, 2.21, -17.015], [5.365, 6.54, -17.017], [8.242, 2.221, -17.013], [0.999, 6.52, -17.014], [2.529, 10.859, -16.965], [1.76, 0.595, -16.161], [1.602, 3.755, -16.154], [7.585, 5.009, -16.147], [4.696, 9.239, -16.118], [7.505, 8.176, -16.092], [4.602, 12.463, -16.081], [3.129, 6.473, -15.502], [6.077, 2.264, -15.483], [4.59, 4.386, -15.48], [1.82, 8.679, -15.474], [0.368, 10.845, -15.391], [7.512, 0.124, -15.348], [6.249, 10.726, -14.428], [6.047, 6.908, -14.36], [3.053, 1.841, -14.344], [0.247, 2.642, -13.974], [0.258, 6.015, -13.971], [3.428, 11.28, -13.986], [6.674, 4.298, -13.591], [2.492, 4.438, -13.568], [1.063, 12.853, -13.55], [3.785, 8.343, -13.554], [8.594, 8.671, -13.495], [5.224, 0.643, -13.423], [5.355, 10.866, -11.508], [1.387, 2.257, -11.388], [7.425, 6.333, -11.435], [7.51, 2.227, -11.302], [2.808, 10.905, -11.272], [1.307, 6.341, -11.287], [6.39, 8.618, -10.19], [6.551, 12.946, -10.041], [2.077, 8.635, -10.007], [2.187, 0.118, -9.871], [6.574, 4.304, -9.836], [2.172, 4.306, -9.784], [4.304, 8.588, -8.499], [8.519, 8.709, -8.516], [4.42, 0.064, -8.423], [-0.004, 12.903, -8.397], [4.381, 4.33, -8.346], [0.029, 4.325, -8.248], [4.343, 2.17, -6.847], [4.329, 6.504, -6.872], [4.333, 10.797, -6.942], [-0.006, 2.107, -6.84], [-0.015, 6.566, -6.878], [8.634, 10.775, -6.875], [6.486, 10.809, -5.35], [6.486, 2.162, -5.35], [6.486, 6.486, -5.35], [2.162, 10.809, -5.35], [2.162, 2.162, -5.35], [2.162, 6.486, -5.35], [6.486, 12.971, -3.822], [6.486, 4.324, -3.822], [6.486, 8.647, -3.822], [2.162, 12.971, -3.822], [2.162, 4.324, -3.822], [2.162, 8.647, -3.822], [0.0, 8.647, -2.293], [0.0, 0.0, -2.293], [0.0, 4.324, -2.293], [4.324, 8.647, -2.293], [4.324, 0.0, -2.293], [4.324, 4.324, -2.293], [0.0, 10.809, -0.764], [0.0, 2.162, -0.764], [0.0, 6.486, -0.764], [4.324, 10.809, -0.764], [4.324, 2.162, -0.764], [4.324, 6.486, -0.764], [2.162, 6.486, 0.764], [2.162, 10.809, 0.764], [2.162, 2.162, 0.764], [6.486, 6.486, 0.764], [6.486, 10.809, 0.764], [6.486, 2.162, 0.764], [2.162, 8.647, 2.293], [2.162, 12.971, 2.293], [2.162, 4.324, 2.293], [6.486, 8.647, 2.293], [6.486, 12.971, 2.293], [6.486, 4.324, 2.293], [4.324, 4.324, 3.822], [4.324, 8.647, 3.822], [4.324, 0.0, 3.822], [8.647, 4.324, 3.822], [8.647, 8.647, 3.822], [8.647, 0.0, 3.822], [4.324, 6.486, 5.35], [4.324, 10.809, 5.35], [4.324, 2.162, 5.35], [8.647, 6.486, 5.35], [8.647, 10.809, 5.35], [8.647, 2.162, 5.35], [6.485, 2.105, 6.857], [6.465, 6.565, 6.884], [6.481, 10.774, 6.881], [2.167, 2.107, 6.872], [2.174, 6.579, 6.886], [2.176, 10.79, 6.88], [6.162, 4.342, 8.335], [2.061, 4.332, 8.33], [6.426, 12.936, 8.391], [2.568, 12.93, 8.434], [6.658, 8.646, 8.531], [1.93, 8.707, 8.516], [0.164, 12.68, 9.113], [4.294, 8.765, 9.443], [8.407, 4.285, 9.652], [3.989, 3.962, 10.175], [0.524, 10.86, 11.371], [5.004, 11.016, 11.377], [3.586, 6.554, 11.378], [8.02, 6.602, 11.405], [1.935, 2.194, 11.439], [6.526, 2.127, 11.461], [2.787, 9.209, 11.854], [5.786, 8.313, 11.859], [2.802, 12.57, 12.028], [5.761, 4.859, 12.045], [8.667, 3.987, 12.362], [8.496, 0.44, 12.399], [4.26, 2.259, 13.129], [2.913, 4.399, 13.182], [8.615, 8.729, 13.236], [1.459, 6.593, 13.27], [7.094, 10.84, 13.287], [5.618, 0.084, 13.287], [4.176, 10.264, 13.952], [4.384, 7.197, 13.955], [1.436, 11.446, 13.994], [7.117, 5.994, 13.998], [7.131, 2.825, 14.081], [1.397, 1.647, 14.09], [2.14, 8.738, 14.821], [6.426, 8.712, 14.825], [5.014, 4.423, 14.828], [3.52, 0.058, 14.853], [0.69, 4.398, 14.885], [7.858, 0.076, 14.908], [8.634, 10.374, 15.783], [2.897, 6.017, 15.754], [5.734, 1.701, 15.783], [8.566, 7.092, 15.779], [2.808, 2.784, 15.759], [5.658, 11.417, 15.785], [7.164, 4.41, 16.614], [1.374, 0.07, 16.628], [4.27, 8.723, 16.567], [5.71, 6.555, 16.633], [8.594, 2.24, 16.688], [2.834, 10.899, 16.646], [7.119, 9.258, 17.444], [1.367, 4.932, 17.462], [4.23, 0.622, 17.472], [1.43, 8.188, 17.44], [4.305, 3.86, 17.464], [7.175, 12.511, 17.492], [7.879, 6.571, 18.348], [2.12, 2.241, 18.372], [4.991, 10.886, 18.348], [3.546, 6.558, 18.335], [6.429, 2.238, 18.373], [0.667, 10.882, 18.366], [5.745, 8.188, 19.232], [8.628, 3.871, 19.271], [2.873, 12.506, 19.279], [5.678, 4.937, 19.255], [8.572, 0.616, 19.281], [2.789, 9.254, 19.249], [4.284, 2.24, 20.076], [7.137, 10.872, 20.1], [1.369, 6.57, 20.064], [2.835, 4.401, 20.119], [5.688, 0.059, 20.16], [8.579, 8.745, 20.133], [4.213, 7.063, 20.878], [7.084, 2.782, 20.952], [1.356, 11.384, 20.954], [7.189, 6.064, 20.902], [1.459, 1.719, 20.977], [4.328, 10.331, 20.898]]}, "structure_relaxed_in_r2scan": {"lattice_angstrom": [[8.647, 0.0, 0.0], [0.0, 12.971, 0.0], [1.082, 2.204, 38.866]], "species": ["Pt", "Pt", "Pt", "Pt", "Pt", "Pt", "Ti", "Ti", "Ti", "Ti", "Ti", "Ti", "Ti", "Ti", "Ti", "Ti", "Ti", "Ti", "Te", "Ti", "Ti", "Ti", "Ti", "Ti", "Te", "Te", "Te", "Te", "Te", "Te", "Zn", "Zn", "Zn", "Zn", "Zn", "Zn", "Te", "Te", "Te", "Te", "Te", "Te", "Zn", "Zn", "Zn", "Zn", "Zn", "Zn", "Te", "Te", "Te", "Te", "Te", "Te", "Zn", "Zn", "Zn", "Zn", "Zn", "Zn", "Te", "Te", "Te", "Te", "Te", "Te", "Zn", "Zn", "Zn", "Zn", "Zn", "Zn", "Te", "Te", "Te", "Te", "Te", "Te", "Zn", "Zn", "Zn", "Zn", "Zn", "Zn", "Te", "Te", "Te", "Te", "Te", "Te", "Zn", "Zn", "Zn", "Zn", "Zn", "Zn", "Te", "Te", "Te", "Te", "Te", "Te", "Zn", "Zn", "Zn", "Zn", "Zn", "Zn", "Te", "Te", "Te", "Te", "Te", "Te", "Zn", "Zn", "Zn", "Zn", "Te", "Te", "Te", "Te", "Te", "Te", "Ti", "Ti", "Ti", "Ti", "Ti", "Ti", "Ti", "Ti", "Ti", "Ti", "Ti", "Ti", "Ti", "Ti", "Ti", "Ti", "Ti", "Ti", "Pt", "Pt", "Pt", "Pt", "Pt", "Pt", "Ti", "Ti", "Ti", "Ti", "Ti", "Ti", "Ti", "Ti", "Ti", "Ti", "Ti", "Ti", "Ti", "Ti", "Ti", "Ti", "Ti", "Ti", "Pt", "Pt", "Pt", "Pt", "Pt", "Pt", "Ti", "Ti", "Ti", "Ti", "Ti", "Ti", "Ti", "Ti", "Ti", "Ti", "Ti", "Ti", "Ti", "Ti", "Ti", "Ti", "Ti", "Ti"], "cartesian_positions_angstrom": [[6.832, 10.852, -17.116], [3.858, 2.203, -17.014], [5.367, 6.526, -17.008], [8.258, 2.221, -16.998], [0.985, 6.507, -17.0], [2.562, 10.855, -16.962], [1.775, 0.648, -16.174], [1.604, 3.732, -16.145], [7.605, 4.991, -16.149], [4.706, 9.232, -16.099], [7.499, 8.114, -16.114], [4.571, 12.483, -16.049], [3.12, 6.472, -15.498], [6.075, 2.259, -15.49], [4.592, 4.375, -15.476], [1.804, 8.693, -15.468], [0.417, 10.832, -15.403], [7.52, 0.102, -15.373], [6.235, 10.729, -14.402], [6.02, 6.893, -14.366], [3.085, 1.832, -14.313], [0.219, 2.618, -13.988], [0.266, 6.003, -13.987], [3.394, 11.296, -13.993], [6.692, 4.31, -13.575], [2.471, 4.417, -13.542], [1.083, 12.872, -13.54], [3.783, 8.347, -13.524], [8.537, 8.634, -13.478], [5.253, 0.666, -13.37], [5.35, 10.876, -11.518], [1.402, 2.275, -11.425], [7.426, 6.351, -11.45], [7.537, 2.225, -11.277], [2.82, 10.908, -11.273], [1.287, 6.337, -11.278], [6.389, 8.626, -10.177], [6.563, 12.938, -10.026], [2.08, 8.637, -10.018], [2.184, 0.126, -9.888], [6.561, 4.317, -9.856], [2.158, 4.304, -9.79], [4.299, 8.589, -8.505], [8.525, 8.72, -8.528], [4.417, 0.066, -8.435], [0.009, 12.904, -8.394], [4.375, 4.33, -8.359], [0.01, 4.33, -8.256], [4.343, 2.168, -6.85], [4.326, 6.506, -6.874], [4.331, 10.799, -6.948], [-0.006, 2.113, -6.842], [-0.014, 6.569, -6.881], [8.638, 10.778, -6.871], [6.486, 10.809, -5.35], [6.486, 2.162, -5.35], [6.486, 6.486, -5.35], [2.162, 10.809, -5.35], [2.162, 2.162, -5.35], [2.162, 6.486, -5.35], [6.486, 12.971, -3.822], [6.486, 4.324, -3.822], [6.486, 8.647, -3.822], [2.162, 12.971, -3.822], [2.162, 4.324, -3.822], [2.162, 8.647, -3.822], [0.0, 8.647, -2.293], [0.0, 0.0, -2.293], [0.0, 4.324, -2.293], [4.324, 8.647, -2.293], [4.324, 0.0, -2.293], [4.324, 4.324, -2.293], [0.0, 10.809, -0.764], [0.0, 2.162, -0.764], [0.0, 6.486, -0.764], [4.324, 10.809, -0.764], [4.324, 2.162, -0.764], [4.324, 6.486, -0.764], [2.162, 6.486, 0.764], [2.162, 10.809, 0.764], [2.162, 2.162, 0.764], [6.486, 6.486, 0.764], [6.486, 10.809, 0.764], [6.486, 2.162, 0.764], [2.162, 8.647, 2.293], [2.162, 12.971, 2.293], [2.162, 4.324, 2.293], [6.486, 8.647, 2.293], [6.486, 12.971, 2.293], [6.486, 4.324, 2.293], [4.324, 4.324, 3.822], [4.324, 8.647, 3.822], [4.324, 0.0, 3.822], [8.647, 4.324, 3.822], [8.647, 8.647, 3.822], [8.647, 0.0, 3.822], [4.324, 6.486, 5.35], [4.324, 10.809, 5.35], [4.324, 2.162, 5.35], [8.647, 6.486, 5.35], [8.647, 10.809, 5.35], [8.647, 2.162, 5.35], [6.484, 2.108, 6.872], [6.462, 6.57, 6.901], [6.472, 10.778, 6.878], [2.168, 2.103, 6.866], [2.181, 6.588, 6.891], [2.182, 10.782, 6.879], [6.162, 4.346, 8.378], [2.045, 4.331, 8.324], [6.382, 12.932, 8.405], [2.569, 12.934, 8.423], [6.651, 8.66, 8.519], [1.944, 8.709, 8.518], [0.152, 12.676, 9.007], [4.301, 8.775, 9.486], [8.408, 4.231, 9.702], [3.949, 3.98, 10.175], [0.565, 10.9, 11.378], [4.981, 11.007, 11.377], [3.6, 6.581, 11.372], [8.002, 6.598, 11.392], [1.936, 2.18, 11.422], [6.504, 2.115, 11.452], [2.778, 9.211, 11.905], [5.808, 8.336, 11.91], [2.835, 12.598, 12.091], [5.744, 4.85, 12.019], [8.738, 4.014, 12.385], [8.459, 0.443, 12.419], [4.264, 2.251, 13.19], [2.923, 4.412, 13.201], [8.598, 8.734, 13.277], [1.46, 6.592, 13.283], [7.098, 10.842, 13.298], [5.63, 0.076, 13.318], [4.171, 10.263, 13.981], [4.394, 7.217, 13.969], [1.462, 11.468, 14.032], [7.082, 5.98, 13.992], [7.15, 2.82, 14.083], [1.384, 1.652, 14.088], [2.146, 8.738, 14.838], [6.407, 8.722, 14.846], [5.031, 4.424, 14.84], [3.514, 0.067, 14.878], [0.677, 4.411, 14.893], [7.873, 0.068, 14.914], [8.643, 10.368, 15.792], [2.898, 6.029, 15.753], [5.746, 1.702, 15.802], [8.56, 7.083, 15.773], [2.8, 2.793, 15.779], [5.656, 11.422, 15.794], [7.165, 4.409, 16.64], [1.378, 0.072, 16.664], [4.267, 8.73, 16.614], [5.707, 6.56, 16.642], [8.598, 2.242, 16.693], [2.844, 10.901, 16.668], [7.117, 9.249, 17.448], [1.367, 4.936, 17.482], [4.233, 0.616, 17.483], [1.429, 8.196, 17.45], [4.31, 3.876, 17.453], [7.176, 12.519, 17.507], [7.876, 6.57, 18.352], [2.122, 2.244, 18.386], [4.989, 10.887, 18.367], [3.544, 6.567, 18.341], [6.436, 2.247, 18.385], [0.668, 10.881, 18.378], [5.741, 8.194, 19.235], [8.631, 3.884, 19.289], [2.874, 12.519, 19.304], [5.68, 4.931, 19.246], [8.57, 0.624, 19.291], [2.788, 9.254, 19.267], [4.285, 2.24, 20.074], [7.143, 10.87, 20.079], [1.375, 6.57, 20.061], [2.831, 4.409, 20.078], [5.703, 0.062, 20.136], [8.578, 8.735, 20.098], [4.214, 7.068, 20.897], [7.098, 2.791, 20.968], [1.344, 11.391, 20.954], [7.186, 6.066, 20.914], [1.456, 1.727, 20.976], [4.348, 10.323, 20.928]]}}], "notes_on_the_results": {"notes": ["in cell 1 the two interfaces together are rich in the semiconductor's anions, as the search could choose among a face's endings and add atoms; a real contact with fewer to draw on could have another barrier", "the search could add or remove atoms at the chemical potentials given, as if from a reservoir, and the interface energy includes what that gained; had the two crystals been their only source, with pure elements left over, the same cells would give 1.38 J/m², or less if those elements reacted in turn", "the calculated gap is 0.2 to 0.4 eV narrower than the measured one"]}, "run_times": ["structure search with the learned potential PET-MAD, 2 runs (184 to 190 atoms): 1,247 to 1,521 s each on 16 vCPUs (AMD EPYC).", "r²SCAN relaxation in our DFT code (190 atoms): 238 s on 60 vCPUs (Intel Xeon).", "r²SCAN single point in our DFT code (190 atoms): 794 s on 60 vCPUs (Intel Xeon)."]}